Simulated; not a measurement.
{"material": "amorphous SiO₂/largely crystalline HfO₂ with an oxide layer of 75% Dy and 25% B", "family": "dipole layers between amorphous silica and largely crystalline hafnia", "design": {"dopant": "Dy", "codopant": "B", "share": 25}, "added_cations_1e14_per_cm2": {"B": 1.81, "Dy": 5.44}, "method": "Learned potentials made this structure. NEP89 quenched the two films, and PET-MAD relaxed them, and then, with every mass set to 25 u, melted the middle of the stack at 5000 K, held it at 3200 K for 4.5 ps, cooled it to 1400 K in 9 ps and then to 100 K, and relaxed it. r²SCAN in our DFT code at 500 eV (PAW, Γ point, dipole correction) then relaxed it for up to 12 steps, towards 0.12 eV/Å. Atoms tagged 0 stayed where the potentials put them, and those tagged 2 moved as one body. The undoped stacks' and crystalline oxides' values were calculated beforehand in our DFT code, with the same PAW files. A threshold shift is the vacuum step of a blank, which is the same stack with a layer of HfO₂, less this stack's. The learned potential is poor for open 4f shells, so it melted Y in place of Dy, and only the DFT relaxation tells the two apart. There Dy is trivalent, with its 4f electrons held in the core, so their levels are left out of the gap.", "check_against_measurements": "This method missed its check: for six elements, differences between mean shifts were 0.32 V off, where 0.25 was allowed and predicting no change gives 0.44. That supports a large change's direction, and not its size. The other quantities are unchecked. No measured shift was compared for B. Measured with Dy alone, in other stacks: about −0.25 V from a 1 nm cap, of which an unknown share reached the interface (Van Elshocht et al., Journal of Vacuum Science and Technology B 27, 209, 2009).", "limits": "There is no silicon channel, gate metal or fixed charge, and the layer was put at the interface by hand. The potentials have no explicit long-range electrostatics. PET-MAD's energies favour large dipoles more than r²SCAN's do, so it probably exaggerates differences between layers. The slab's free faces can set its gap. The melt's height is fixed by an assumed volume for each oxide, which the added thickness mostly repeats.", "note": "This is one small glass. Its step scatters from glass to glass by 0.6 to 1.2 V, depending on the layer, so only the mean of many is a prediction. A state's shares are as our DFT code divides it among the atoms, and another division would give other shares.", "caution": "Some of these results are doubtful; see the notes after them.", "zero_of_the_shifts": "The blank only adds HfO₂ to HfO₂, which should shift nothing, yet its vacuum step lies 0.26 ± 0.05 V from that of the stack with no layer, for an unknown cause. So the zero of these shifts is unsure by about that much, and those from the blank were mostly more negative than the measured ones. This layer's mean shift is negative from the blank and positive from the stack with no layer, so the calculation doesn't show which way it moves a threshold.", "threshold_shift_of_all_cells_V": {"mean": -0.259, "standard_error": 0.069, "cells": 128, "mean_from_the_stack_with_no_layer": 0.006}, "r2SCAN": {"vacuum_step_hafnia_less_silica_eV": -0.86, "slab_gap_eV": 4.298, "highest_filled_state_shares": {"O": 0.95, "Si": 0.0, "Hf": 0.05, "Dy": 0.0, "B": 0.0}, "lowest_empty_state_shares": {"O": 0.54, "Si": 0.06, "Hf": 0.31, "Dy": 0.07, "B": 0.01}, "threshold_shift_V": -0.43, "largest_force_left_eV_per_angstrom": 0.117, "dopants": {"B": {"effective_coordination_number": 2.97, "oxygen_bond_angstrom": 1.376, "share_of_its_oxygens_on_Si": 0.0, "share_of_its_oxygens_on_Hf": 0.83}, "Dy": {"effective_coordination_number": 5.46, "oxygen_bond_angstrom": 2.268, "share_of_its_oxygens_on_Si": 0.32, "share_of_its_oxygens_on_Hf": 0.71}}, "Si_O_Si_bridges": 42, "oxygens_on_one_Si": 11, "O_O_bonds": 0}, "structure_from_the_learned_potentials": {"cell_angstrom": [10.5, 10.5, 29.0], "elements": "O O O Si O Si Si Si Si O O O Si O O Si O O Si O Si O O Si O Si O Si O Si O O O O O Si O O Si O Si O O O O O O Si O O O O O O O Si O Si Si Si Si O Si O O O O O Si O O O O Hf O Hf Hf O O O O O O O O O Hf Hf O O O Hf O Hf O O O O Hf O Hf O O O Hf O Hf Hf O O O O Hf Hf Hf O Hf Hf O Hf O O O Hf Hf Hf O O O Hf O Hf O O O O O O O O Hf O O O Dy O O Dy Dy O O O O O O O Dy O Dy B O O Dy B", "tags": "10100111100101111100001100001000111111010101001000010001111010110101010022122122122221112121112222212211211121221221111211112212122111212111122211111111111111111111", "positions_angstrom": [[3.105, 5.633, 9.923], [8.64, 5.703, 7.53], [4.345, 9.676, 8.21], [5.654, 4.928, 6.72], [6.681, 10.021, 8.829], [5.357, 0.373, 8.649], [1.299, 2.516, 13.904], [4.068, 6.612, 10.783], [1.799, 4.939, 9.259], [6.353, 4.644, 8.166], [8.553, 8.902, 7.411], [4.238, 6.354, 12.343], [1.719, 0.686, 8.511], [7.952, 4.134, 12.584], [7.202, 6.908, 12.269], [8.367, 0.359, 11.379], [1.97, 9.746, 9.165], [8.238, 1.954, 10.985], [2.967, 1.622, 5.942], [2.766, 3.223, 5.631], [8.082, 9.222, 8.909], [2.188, 3.916, 8.0], [7.864, 7.766, 9.682], [1.886, 2.686, 10.896], [8.873, 7.211, 5.383], [7.969, 4.474, 8.377], [9.904, 9.843, 5.371], [2.728, 4.519, 6.584], [4.747, 9.718, 13.656], [0.227, 0.651, 5.912], [0.451, 7.987, 6.752], [4.494, 1.259, 5.448], [6.036, 3.354, 10.914], [8.898, 10.09, 10.008], [8.219, 4.455, 9.973], [3.21, 8.759, 8.922], [1.123, 4.066, 10.449], [6.857, 10.318, 11.887], [8.563, 2.838, 5.989], [1.448, 1.626, 9.776], [8.208, 5.837, 5.959], [4.879, 1.032, 10.03], [2.876, 1.287, 7.536], [6.701, 0.839, 14.37], [8.455, 3.114, 7.602], [5.592, 3.574, 5.855], [3.47, 3.016, 10.873], [9.53, 8.482, 6.198], [0.432, 0.506, 7.527], [6.58, 5.996, 5.912], [1.726, 0.815, 5.249], [2.57, 2.78, 14.951], [4.114, 5.325, 6.846], [0.811, 6.047, 8.538], [7.326, 1.817, 5.573], [5.837, 0.292, 13.109], [4.746, 4.236, 14.655], [3.479, 3.978, 15.62], [6.947, 7.05, 10.749], [1.43, 6.865, 7.286], [4.862, 2.253, 11.09], [1.761, 5.754, 6.135], [7.643, 3.442, 11.163], [0.428, 3.862, 13.812], [8.563, 4.352, 5.303], [5.958, 1.404, 17.169], [5.712, 1.647, 7.687], [5.6, 6.53, 10.109], [5.797, 2.002, 6.116], [9.368, 0.158, 12.578], [2.737, 7.598, 7.917], [9.898, 2.016, 5.608], [8.181, 3.029, 21.937], [9.654, 10.028, 23.322], [1.618, 2.119, 12.375], [9.656, 3.028, 23.322], [1.817, 8.278, 22.219], [8.816, 7.316, 16.846], [0.45, 4.776, 23.689], [2.93, 6.528, 21.934], [6.667, 6.344, 17.908], [5.651, 6.53, 21.74], [8.509, 1.279, 23.75], [3.258, 4.778, 23.748], [8.179, 6.531, 21.938], [3.91, 6.537, 18.201], [9.034, 4.207, 14.325], [4.25, 9.205, 15.537], [0.45, 8.279, 23.692], [1.482, 4.769, 20.039], [5.65, 10.028, 21.741], [2.898, 8.29, 18.394], [5.607, 7.678, 15.411], [0.063, 6.689, 19.676], [0.404, 3.027, 21.734], [5.698, 1.278, 23.697], [2.932, 3.028, 21.933], [8.51, 8.28, 23.751], [4.404, 3.027, 23.324], [1.496, 1.344, 20.133], [7.068, 1.279, 22.226], [3.257, 1.279, 23.747], [6.751, 4.86, 20.117], [1.536, 9.925, 18.08], [7.069, 4.779, 22.224], [9.529, 5.086, 18.967], [5.463, 6.416, 19.659], [0.289, 10.022, 19.639], [0.401, 10.027, 21.735], [4.214, 8.45, 19.885], [0.402, 6.529, 21.735], [8.511, 4.781, 23.749], [6.823, 8.164, 17.031], [7.066, 8.28, 22.227], [1.819, 4.776, 22.219], [9.557, 1.357, 19.467], [2.768, 4.842, 18.301], [8.292, 5.153, 17.362], [1.36, 6.668, 18.093], [4.401, 10.028, 23.325], [1.593, 8.29, 20.103], [4.954, 9.022, 17.527], [4.065, 3.545, 17.103], [5.703, 9.838, 19.606], [1.818, 1.278, 22.218], [9.655, 6.529, 23.322], [8.523, 2.517, 14.992], [5.699, 4.777, 23.694], [3.794, 0.595, 16.43], [4.402, 6.527, 23.324], [5.654, 3.027, 21.74], [8.069, 1.174, 18.096], [10.23, 8.387, 15.165], [9.63, 8.403, 19.454], [3.257, 8.278, 23.746], [6.717, 8.122, 20.1], [0.45, 1.279, 23.689], [7.296, 9.809, 18.164], [4.192, 4.6, 19.666], [6.84, 1.181, 19.997], [0.394, 2.944, 19.653], [2.929, 10.028, 21.934], [8.178, 10.029, 21.938], [5.698, 8.278, 23.699], [6.368, 2.795, 15.484], [7.314, 4.946, 15.316], [4.995, 1.597, 12.562], [5.675, 3.051, 19.412], [1.466, 1.21, 16.753], [3.638, 8.134, 10.351], [4.372, 0.875, 18.798], [9.842, 5.099, 16.016], [1.393, 3.106, 17.939], [7.595, 3.235, 17.7], [2.651, 8.272, 16.11], [2.527, 5.211, 16.042], [5.789, 6.091, 13.857], [9.59, 0.726, 16.916], [0.937, 6.711, 15.959], [9.071, 8.219, 15.805], [7.975, 9.007, 15.517], [0.667, 1.252, 14.697], [9.063, 0.341, 14.664], [4.678, 0.941, 17.465]]}, "structure_after_r2SCAN": {"cell_angstrom": [10.5, 10.5, 29.0], "elements": "O O O Si O Si Si Si Si O O O Si O O Si O O Si O Si O O Si O Si O Si O Si O O O O O Si O O Si O Si O O O O O O Si O O O O O O O Si O Si Si Si Si O Si O O O O O Si O O O O Hf O Hf Hf O O O O O O O O O Hf Hf O O O Hf O Hf O O O O Hf O Hf O O O Hf O Hf Hf O O O O Hf Hf Hf O Hf Hf O Hf O O O Hf Hf Hf O O O Hf O Hf O O O O O O O O Hf O O O Dy O O Dy Dy O O O O O O O Dy O Dy B O O Dy B", "tags": "10100111100101111100001100001000111111010101001000010001111010110101010022122122122221112121112222212211211121221221111211112212122111212111122211111111111111111111", "positions_angstrom": [[3.113, 5.645, 9.892], [8.64, 5.703, 7.53], [4.368, 9.648, 8.112], [5.654, 4.928, 6.72], [6.681, 10.021, 8.829], [5.35, 0.347, 8.606], [1.35, 2.416, 13.763], [4.101, 6.607, 10.735], [1.804, 4.943, 9.254], [6.353, 4.644, 8.166], [8.553, 8.902, 7.411], [4.259, 6.332, 12.289], [1.719, 0.686, 8.511], [7.822, 4.051, 12.534], [7.296, 6.839, 12.201], [8.448, 0.405, 11.275], [2.038, 9.771, 9.181], [8.294, 1.982, 10.84], [2.967, 1.622, 5.942], [2.766, 3.223, 5.631], [8.082, 9.222, 8.909], [2.188, 3.916, 8.0], [7.883, 7.763, 9.653], [1.896, 2.679, 10.832], [8.873, 7.211, 5.383], [7.969, 4.474, 8.377], [9.904, 9.843, 5.371], [2.728, 4.519, 6.584], [4.832, 9.665, 13.426], [0.227, 0.651, 5.912], [0.451, 7.987, 6.752], [4.494, 1.259, 5.448], [6.035, 3.289, 10.727], [8.96, 10.096, 9.932], [8.219, 4.503, 9.97], [3.252, 8.762, 8.889], [1.134, 4.078, 10.454], [6.943, 10.339, 11.739], [8.563, 2.838, 5.989], [1.383, 1.664, 9.712], [8.208, 5.837, 5.959], [4.801, 0.96, 9.981], [2.876, 1.287, 7.536], [6.792, 0.773, 14.221], [8.455, 3.114, 7.602], [5.592, 3.574, 5.855], [3.478, 3.012, 10.782], [9.53, 8.482, 6.198], [0.432, 0.506, 7.527], [6.58, 5.996, 5.912], [1.726, 0.815, 5.249], [2.641, 2.694, 14.752], [4.114, 5.325, 6.846], [0.811, 6.047, 8.538], [7.326, 1.817, 5.573], [5.915, 0.269, 12.959], [4.825, 4.13, 14.433], [3.554, 3.892, 15.392], [6.995, 6.988, 10.694], [1.43, 6.865, 7.286], [4.854, 2.219, 10.994], [1.761, 5.754, 6.135], [7.614, 3.416, 11.075], [0.47, 3.753, 13.611], [8.563, 4.352, 5.303], [5.956, 1.348, 16.942], [5.712, 1.647, 7.687], [5.635, 6.482, 10.076], [5.797, 2.002, 6.116], [9.467, 0.248, 12.457], [2.737, 7.598, 7.917], [9.898, 2.016, 5.608], [8.141, 2.944, 21.61], [9.615, 9.943, 22.995], [1.69, 1.984, 12.257], [9.616, 2.943, 22.995], [1.777, 8.193, 21.892], [8.86, 7.218, 16.58], [0.411, 4.691, 23.363], [2.89, 6.443, 21.607], [6.691, 6.282, 17.637], [5.612, 6.445, 21.413], [8.47, 1.194, 23.424], [3.218, 4.693, 23.421], [8.139, 6.446, 21.611], [3.916, 6.458, 17.904], [9.095, 4.105, 14.165], [4.29, 9.098, 15.281], [0.41, 8.194, 23.366], [1.469, 4.705, 19.74], [5.61, 9.944, 21.414], [2.883, 8.2, 18.112], [5.675, 7.601, 15.186], [0.057, 6.617, 19.363], [0.364, 2.942, 21.407], [5.659, 1.193, 23.37], [2.893, 2.944, 21.607], [8.47, 8.196, 23.424], [4.364, 2.942, 22.997], [1.46, 1.271, 19.777], [7.028, 1.195, 21.899], [3.217, 1.194, 23.42], [6.727, 4.764, 19.783], [1.546, 9.809, 17.794], [7.029, 4.694, 21.897], [9.55, 4.957, 18.71], [5.447, 6.325, 19.348], [0.236, 9.958, 19.304], [0.361, 9.942, 21.408], [4.182, 8.388, 19.594], [0.362, 6.444, 21.408], [8.471, 4.696, 23.423], [6.886, 8.112, 16.801], [7.026, 8.195, 21.9], [1.78, 4.692, 21.892], [9.49, 1.313, 19.294], [2.753, 4.771, 18.034], [8.292, 5.08, 17.124], [1.358, 6.567, 17.769], [4.361, 9.943, 22.998], [1.556, 8.187, 19.784], [4.991, 8.96, 17.251], [4.118, 3.46, 16.878], [5.674, 9.767, 19.305], [1.778, 1.194, 21.891], [9.615, 6.444, 22.995], [8.606, 2.436, 14.881], [5.659, 4.693, 23.368], [3.834, 0.501, 16.132], [4.362, 6.442, 22.998], [5.614, 2.943, 21.413], [8.066, 1.128, 17.884], [10.27, 8.311, 14.905], [9.606, 8.318, 19.143], [3.217, 8.193, 23.419], [6.689, 8.047, 19.759], [0.41, 1.194, 23.363], [7.315, 9.77, 17.902], [4.154, 4.536, 19.406], [6.797, 1.115, 19.702], [0.34, 2.899, 19.349], [2.889, 9.944, 21.608], [8.139, 9.944, 21.611], [5.658, 8.193, 23.372], [6.418, 2.721, 15.28], [7.369, 4.862, 15.147], [5.073, 1.604, 12.472], [5.617, 2.969, 19.084], [1.58, 1.138, 16.586], [3.721, 8.139, 10.303], [4.32, 0.792, 18.504], [9.89, 5.019, 15.799], [1.4, 3.062, 17.658], [7.575, 3.168, 17.444], [2.682, 8.178, 15.826], [2.604, 5.135, 15.759], [5.875, 5.993, 13.727], [9.674, 0.613, 16.814], [0.996, 6.617, 15.635], [9.118, 8.136, 15.556], [8.028, 8.942, 15.291], [0.72, 1.173, 14.576], [9.14, 0.269, 14.542], [4.679, 0.863, 17.187]]}, "notes_on_the_results": {"known_limit": "Where our DFT code holds a lanthanide's 4f shell in the core, it uses pslibrary's PAW files with an added f projector. That projector was set by agreement with VASP, so a repeat in VASP isn't wholly independent. "}, "run_times": ["melt and quench of 2 cells with the learned potential PET-MAD, 64 runs (164 atoms): 3,274 to 5,510 s each on 4 vCPUs (AMD EPYC).", "r²SCAN relaxation in our DFT code, 128 runs (164 atoms): 138 to 979 s each on 16 vCPUs (AMD EPYC, Intel Xeon).", "HSE06 single point in our DFT code, 4 runs (164 atoms): 504 to 807 s each on 16 vCPUs (AMD EPYC)."]}